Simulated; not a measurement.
{"formula": "HF", "space_group": "Cmcm", "property": "effective masses", "method": {"name": "r²SCAN+rVV10 without spin–orbit coupling or phonons, as the bare bands' conductivity masses, averaged over each edge's carriers at 300 K", "program": "The DFT code and BoltzTraP2 26.3.1", "known_error": "We have no test on crystals of molecules, whose masses depend strongly on the functional, and whose real carriers often hop as small polarons."}, "notes": ["A carrier's mass is the harmonic mean over directions.", "The distance to the next band is the least at one k-point, among the states within 0.1 eV of the edge.", "Values are capped at 50 mₑ. A heavier mass is only rough, and the interpolation's noise can make it far too light.", "The remaining notes are on the crystal's structure and ground state.", "In a crystal of molecules, the gap in r²SCAN+rVV10 was typically 35 to 45% narrower than by G₀W₀ in our tests."], "caution": "The crystal's structure or ground state is in some doubt; see the notes after the results.", "values": {"electron_mass_mₑ": 0.59, "electron_masses_by_direction_mₑ": {"along b": 0.52, "along a": 0.59, "along c": 0.68}, "electron_density_of_states_mass_mₑ": 0.59, "effective_density_of_conduction_states_at_300_K_per_cm3": 1.1e+19, "conduction_bottom_at": "Γ", "distance_to_the_next_conduction_band_eV": 3.35, "hole_mass_mₑ": 2.7, "hole_masses_by_direction_mₑ": {"along a": 1.1, "along b": 4.3, "along c": "over 50"}, "hole_density_of_states_mass_mₑ": 7.4, "effective_density_of_valence_states_at_300_K_per_cm3": 5.1e+20, "valence_top_at": "Γ", "distance_to_the_next_valence_band_eV": 0.0}, "structure": {"cell": {"a": 2.906, "b": 4.418, "c": 5.169}, "sites": [["H", "4c", 0, 0.0666, 0.25], ["F", "4c", 0, 0.8534, 0.25]], "relaxed_in": "r²SCAN+rVV10", "starting_structure": "a calculated one from the Materials Project"}, "ground_state": {"method": "r²SCAN+rVV10", "program": "dft", "energy_above_hull_meV_per_atom": 46, "magnetic_order": "none"}, "notes_on_the_results": {"notes": ["Holes, whose edge lies at Γ: 1.14 mₑ along a, 4.32 along b and 89 along c, with a harmonic mean of 2.69. Their density-of-states mass, with all bands and valleys, is 7.41 mₑ. At the edge's own wavevector, the next band lies 0.04 eV lower. Among the states within 0.1 eV of the edge, that vertical distance falls to zero.", "The remaining notes are on the crystal's structure and ground state.", "The crystal's relaxation began in space group Cmc2_1 with 4 atoms in the primitive cell, and ended within 0.03 Å of the higher symmetry of space group Cmcm.", "The crystal lies 46 meV per atom above another structure of this formula, one from our own calculations in space group Cmc2_1."]}, "run_times": {"this_property": ["r²SCAN+rVV10 single point with band energies, 5 runs (4 atoms, 288 k-points): from 5 s (bands at 266 k-points) to 7 s (bands at 320 k-points) on 4 vCPUs (Intel Xeon), summing to 31 s.", "BoltzTraP2, band interpolation and Boltzmann transport (4 atoms, 4 bands, 769 irreducible k-points): 32 s on 4 vCPUs (Intel Xeon).", "Together these used 4.2 vCPU-minutes."]}}